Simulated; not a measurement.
{"formula": "C6H6N4O4", "space_group": "P-1", "property": "refractive index and optical absorption", "method": {"name": "r²SCAN+rVV10 by independent particles, moved to HSE06's gap, without excitons, local fields, phonons or spin–orbit coupling", "program": "dft", "known_error": "In our tests on three crystals of molecules or rare-gas atoms the refractive index was 6 to 9% too high, partly because their relaxed cells are denser than the measured ones."}, "notes": ["Local fields, which are strong in a molecule or a molecular ion, would lower the index most along its bonds, and can halve the birefringence, though they hardly changed a carbonate's.", "The onsets rest on HSE06's gap, which is too narrow in such crystals, and leave out excitons, which lower a real edge and so take back much of that error, or reverse it. In our two tests, that gap lay 0.3 and 0.4 eV above the measured edge of absorption.", "Coordinates of k are in the reciprocal axes of the conventional cell."], "caution": "The crystal's structure or ground state is in some doubt; see the notes after the results.", "values": {"refractive_index_at_long_wavelengths": 2.1, "electronic_permittivity": 4.4, "refractive_index_at_589_nm": 2.39, "refractive_index_at_589_nm_by_polarisation": {"perpendicular to the bc plane": 1.58, "at 5° from b": 2.23, "nearly perpendicular to the ab plane": 3.11}, "birefringence_at_long_wavelengths": 1.035, "birefringence_at_589_nm": 1.535, "abbe_number": null, "onset_of_direct_absorption_at_1_per_μm_eV": 2.38, "onset_above_band_gap_eV": 0.02, "onset_of_direct_absorption_at_10_per_μm_eV": 2.56, "direct_absorption_at_589_nm_per_μm": 0, "efficiency_of_an_ideal_solar_cell_0.5_μm_thick_by_direct_absorption_percent": 14.5}, "structure": {"cell": {"a": 6.764, "b": 7.097, "c": 9.027, "alpha": 67.75, "beta": 87.94, "gamma": 62.58}, "sites": [["C", "2i", 0.2337, 0.136, 0.4683], ["C", "2i", 0.2351, 0.138, 0.3133], ["C", "2i", 0.2505, 0.3077, 0.1767], ["C", "2i", 0.2553, 0.3192, 0.4871], ["C", "2i", 0.2541, 0.4964, 0.1999], ["C", "2i", 0.2607, 0.4941, 0.3531], ["H", "2i", 0.2092, 0.8399, 0.5729], ["H", "2i", 0.2293, 0.9555, 0.7065], ["H", "2i", 0.2219, 0.0011, 0.2958], ["H", "2i", 0.2665, 0.1489, 0.0265], ["H", "2i", 0.2694, 0.4112, 0.9352], ["H", "2i", 0.2702, 0.6332, 0.3684], ["O", "2i", 0.2425, 0.8506, 0.1002], ["O", "2i", 0.2518, 0.6972, 0.9313], ["O", "2i", 0.265, 0.1762, 0.7622], ["O", "2i", 0.2911, 0.4906, 0.6488], ["N", "2i", 0.2113, 0.9709, 0.5912], ["N", "2i", 0.2498, 0.6914, 0.0706], ["N", "2i", 0.2606, 0.2892, 0.035], ["N", "2i", 0.2711, 0.3294, 0.6399]], "relaxed_in": "r²SCAN+rVV10", "starting_structure": "a measured one from the Crystallography Open Database"}, "ground_state": {"method": "r²SCAN+rVV10", "program": "dft", "energy_above_hull_meV_per_atom": 444, "magnetic_order": "none"}, "notes_on_the_results": {"notes": ["Every transition is moved up by 0.74 eV, which makes the least direct gap 2.38 eV, as in HSE06. That is also its band gap, to within 0.02 eV.", "The transition across r²SCAN+rVV10's least direct gap, at the zone-boundary point k = (0, 0.5, 0.5), is weak: its Kane energy 2|p|²/m is 0.11 eV, as a mean over polarisations. The first transition at that point whose mean Kane energy is 1 eV or more lies 0.53 eV higher.", "Some polarisation reaches 1 per μm at 2.38 eV, and at 2.53 eV all of them do, a spread of 0.15 eV. The first polarisation lies at 38° from c and the last nearly perpendicular to the bc plane, 79° apart.", "Up to 9 eV, the mean ε₂, smoothed by 0.1 eV, has peaks of 7.8 at 3.6 eV, 2.5 at 5.1 eV, 3.2 at 6.2 eV and 1.1 at 7.6 eV.", "The mean index rises by 0.4781 from 656 to 486 nm, for an Abbe number of 2.9, which doesn't count, since the crystal absorbs at or near those wavelengths.", "Sunlight (AM1.5G) offers 8.0 mA/cm² above the band gap of 2.37 eV, of which a film 500 nm thick on a mirror, with no reflection at its front, absorbs 7.6. With only the radiative loss of a perfect absorber with that gap, a film's efficiency would be 14.5%.", "The remaining notes are on the crystal's structure and ground state.", "Its volume ends 7% smaller than in the measured structure from which it began. The calculation leaves out thermal and zero-point expansion.", "In our tests on crystals of molecules, so narrow a gap in r²SCAN+rVV10 was typically 25 to 40% narrower than HSE06's, which may itself be too narrow."]}, "run_times": {"this_property": ["HSE06 single point with band energies (40 atoms, 32 k-points, bands at 2 k-points): 29 s on 16 vCPUs (AMD EPYC).", "r²SCAN+rVV10 single point with independent-particle optics (40 atoms, 48 k-points, 165 bands, k·p interpolation between the k-points): 33 s on 16 vCPUs (AMD EPYC).", "r²SCAN+rVV10 single point with independent-particle optics (40 atoms, 48 k-points, 1 k-point for the optics, 51 empty bands): 24 s on 16 vCPUs (AMD EPYC).", "Together these used 23 vCPU-minutes."]}}